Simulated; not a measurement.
{"formula": "La2Pd12P7", "space_group": "P-3", "property": "optical response and colour of a metal", "method": {"name": "r²SCAN", "program": "dft", "known_error": "In our tests on 21 metals, its reflectance near 633 nm missed the measured one by 4 percentage points in the median, but by 19 to 28 in copper, TiN and AuAl₂, and in an earlier test by 38 in VN."}, "notes": ["The spectrum is that of independent particles, without local fields or spin–orbit coupling. The free electrons' damping isn't calculated, but taken as 0.1 eV. The transitions between bands are smeared by 0.1 eV, and their lifetimes, which would smooth peaks and dips, are left out.", "A reflectance is a flat surface's at normal incidence, and the colour is that of its mirror reflection in daylight. They and ε are means over polarisations. The film is free-standing and has that mean ε, and the sunlight is AM1.5G. The sphere is far smaller than the wavelength, and a value for a range is a mean over photon energy.", "r²SCAN misplaces the f levels of La, so the transitions from or to them are unreliable.", "The lowest plasmon is taken as the first energy at which ε₁ rises through zero with an ε₂ under 2, or under 5 if that zero is sharp. The strongest peak of energy loss can lie far higher. Over 8 eV ε₁ often grazes zero, so the plasmon can be many eV wide, and another zero could have counted. Its energy hasn't been tested against measurement."], "structure": {"cell": {"a": 9.734, "c": 4.113}, "sites": [["La", "2d", "1/3", "2/3", 0.2497], ["Pd", "6g", 0.0588, 0.4347, 0.7506], ["Pd", "6g", 0.1024, 0.2451, 0.2649], ["P", "1a", 0, 0, 0], ["P", "6g", 0.1117, 0.703, 0.7473]], "relaxed_in": "r²SCAN", "starting_structure": "a calculated one from the Alexandria database"}, "values": {"unscreened_plasma_energy_of_free_electrons_eV": 2.79, "least_unscreened_plasma_energy_over_polarisations_eV": 2.21, "polarisation_of_plasmon_and_onset": "along c", "lowest_plasmon_eV": 16.03, "interband_onset_eV": null, "reflectance_percent": {"450 nm": 41, "550 nm": 45, "633 nm": 53, "650 nm": 55}, "permittivity_at_633_nm": {"ε1": -4.1, "ε2": 14}, "interband_ε2": {"0.5 eV": 51, "0.75 eV": 41, "1 eV": 36, "1.25 eV": 30, "1.5 eV": 25, "2 eV": 13, "3 eV": 9.0, "5 eV": 7.8}, "plasmonic_quality_−ε1/ε2_at_633_nm": 0.29, "colour_CIELAB": {"L*": 73, "a*": 4, "b*": 6, "C*": 7}, "sunlight_absorbed_by_an_opaque_piece_percent": 46, "daylight_through_a_10_nm_film_percent": 36, "width_of_hyperbolic_range_eV": 0.0, "absorption_of_a_small_sphere_in_water_um2_per_um3": {"400 to 700 nm": 20, "700 to 1350 nm": 5.8}, "mean_interband_ε2_from_800_to_2500_nm": 35}, "ground_state": {"method": "r²SCAN", "program": "dft", "energy_above_hull_meV_per_atom": 21, "magnetic_order": "none"}, "notes_on_the_results": {"notes": ["The free electrons' plasma energy is 2.79 eV (2.2 across c and 3.7 along c). The plasmon is given for light polarised along c, where the crystal conducts best. That polarisation's ε₁ first rises through zero at 1.98 eV, but with an ε₂ of 9.5 that is too damped to count as a plasmon. The lowest zero that is sharp, or has little loss, is the plasmon at 16.03 eV.", "For light polarised along c, the ε₂ of the transitions between bands is already over 1 at 0.3 eV, the lowest energy that is looked at, so no onset is given. A clear window, in which it stays under 1 just above the plasmon, is looked for only where the plasmon lies under 5 eV.", "At 633 nm, by axis, ε is −6.0 + 17i across c and −0.30 + 9.8i along c. Depending on the polarisation, it reflects 59% across c and 42% along c, a contrast of 16 points by the unrounded values.", "The absorption of a small sphere of it in water has no strong, clear peak between 0.5 and 5 eV, but rises to 51 μm² per μm³ by 5 eV. The sphere's plasmon needs ε₁ near −3.5 and a small ε₂.", "From 0.38 eV to 1.37 eV, ε₁ is negative for one polarisation and positive for another, and that is the widest of several such stretches. But to count as hyperbolic it has to be larger in size than ε₂ in both, and no such range is 0.05 eV wide. Within that stretch it comes nearest at 0.96 eV, where ε is 8.2 + 40i across c and −8.7 + 32i along c."]}, "run_times": {"this_property": ["r²SCAN single point with independent-particle optics (21 atoms, 192 k-points, 323 bands, k·p interpolation between the k-points): 2.2 min on 16 vCPUs (Intel Xeon)."]}}